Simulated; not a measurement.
{"formula": "Ba4Ag", "space_group": "Fdd2", "property": "electric field gradients and quadrupole couplings", "method": {"name": "r²SCAN", "program": "dft", "known_error": "These runs use the DFT code's usual PAW data, as the ground state did."}, "notes": ["The gradients are for atoms at rest. Vzz is the tensor's principal value of largest size. A coupling is the size of eQVzz/h, for the isotope's tabulated quadrupole moment Q (Stone, IAEA, INDC(NDS)-0833, 2021). A site's number counts its element's sites in the structure's order.", "The gradients are those of the magnetic state, whose order, uneven filling of the orbitals or slight distortion can give a site a gradient or an asymmetry that the structure's symmetry forbids. Where it makes a site's atoms differ, the largest is given. An NQR line leaves out the hyperfine field of that order, which would split it.", "The remaining notes are on the crystal's structure and ground state.", "r²SCAN can give a metal moments that are too large, or that the real one lacks, and can choose the wrong order."], "caution": "Some of these results are doubtful; see the notes after them.", "structure": {"cell": {"a": 15.274, "b": 16.312, "c": 9.4}, "sites": [["Ba", "16b", 0.119, 0.1661, -0.0008], ["Ba", "16b", 0.1258, 0.1676, 0.5], ["Ag", "8a", 0, 0, 0.5088]], "relaxed_in": "r²SCAN", "starting_structure": "a calculated one from the Alexandria database"}, "values": {"sites": {"Ba1": {"Vzz_1e21_V_per_m2": -3.85, "asymmetry": 0.35, "Vzz_axis": "towards a neighbouring Ag", "isotope": "137Ba", "quadrupole_coupling_size_MHz": 22.0, "highest_NQR_line_MHz": 11.2}, "Ba2": {"Vzz_1e21_V_per_m2": -6.35, "asymmetry": 0.59, "Vzz_axis": "at 29° to its shortest bond (to Ag)", "isotope": "137Ba", "quadrupole_coupling_size_MHz": 36.2, "highest_NQR_line_MHz": 19.1}, "Ag": {"Vzz_1e21_V_per_m2": 1.28, "asymmetry": 0.82}}}, "ground_state": {"method": "r²SCAN", "program": "dft", "energy_above_hull_meV_per_atom": null, "magnetic_order": "ferromagnetic", "kind_of_order_is_decided_in_this_method": false}, "notes_on_the_results": {"notes": ["At Ag, a coarser mesh of k-points may change the gradient by up to a quarter, or by 0.04 × 10²¹ V/m² where it is small.", "Where the asymmetry is near 1, Vzz's sign and axis say little.", "The remaining notes are on the crystal's structure and ground state.", "We don't give the energy above the hull, which is in doubt."]}, "run_times": {"this_property": ["r²SCAN single point with electric field gradients (10 atoms, 9×9×9 k-mesh, spin-polarised): 11 min on 16 vCPUs (Intel Xeon).", "r²SCAN single point with electric field gradients on a coarser k-mesh as a check (10 atoms, 7×7×7 k-mesh, spin-polarised): 3.4 min on 16 vCPUs (Intel Xeon).", "Together these used 3.8 vCPU-hours."]}}